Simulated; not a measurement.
{"formula": "Mn4Nb2O9", "space_group": "Cc", "property": "magnetic ordering temperature, exchange couplings and magnons", "method": {"name": "r²SCAN linear response, with a classical Monte Carlo", "program": "The DFT code and UppASD 6.0.2"}, "notes": ["These values belong to the calculated collinear order, which may well not be the real one, and another order would have others.", "The spins are turned slightly, with all the electrons free to relax, and the energy is mapped on E = −Σ J e·e over pairs of unit vectors, so a positive J favours parallel spins.", "The response leaves out the U with which the crystal was relaxed.", "The model leaves out anisotropy, which can hold a collinear order against a small gain.", "The Curie–Weiss temperature is much rougher than an ordering temperature, and can have the wrong sign where couplings compete.", "A coupling's neighbours are the number of such pairs that an atom of its first site has, on average.", "With the same couplings, quantum spins S would have mean-field and Curie–Weiss temperatures (S + 1)/S times as large as these classical ones.", "An element's sites are numbered as they come in the structure.", "The remaining notes are on the crystal's structure and ground state.", "In our tests on oxides of divalent Mn or Ni, the gap in r²SCAN with a U was mostly too narrow, by up to 1.8 eV.", "r²SCAN+U can choose the wrong magnetic order, or give one to a crystal that really has none."], "caution": "Some of these results are doubtful; see the notes after them.", "structure": {"cell": {"a": 9.953, "b": 5.321, "c": 13.235, "beta": 92.83}, "sites": [["Mn", "4a", 0, 0.0002, 0], ["Mn", "4a", 0.1691, 0.4868, 0.3365], ["Mn", "4a", 0.201, 0.5073, 0.5764], ["Mn", "4a", 0.3275, 0.0174, 0.67], ["Nb", "4a", 0.0407, 0.0185, 0.7337], ["Nb", "4a", 0.3788, 0.0084, 0.9125], ["O", "4a", 0.0568, 0.3703, 0.4692], ["O", "4a", 0.1252, 0.1445, 0.1174], ["O", "4a", 0.1711, 0.2958, 0.7067], ["O", "4a", 0.2386, 0.1169, 0.3162], ["O", "4a", 0.2967, 0.3154, 0.9425], ["O", "4a", 0.3447, 0.1897, 0.5266], ["O", "4a", 0.3983, 0.3564, 0.1518], ["O", "4a", 0.4667, 0.1923, 0.7771], ["O", "4a", 0.5022, 0.3026, 0.3607]], "relaxed_in": "r²SCAN+U (U = 1.7 eV on Mn)", "starting_structure": "a calculated one from the Materials Project"}, "values": {"neel_temperature_K": null, "mean_field_temperature_K": null, "curie_weiss_temperature_K": -275, "model_keeps_the_order": false, "magnon_bandwidth_meV": null, "mean_spins_with_what_they_induce_μB": {"Mn1": 4.94, "Mn2": 4.95, "Mn3": 4.97, "Mn4": 4.96}, "chief_couplings": [{"pair": "Mn3–Mn4", "distance_Å": 3.12, "neighbours": 1, "spins": "parallel", "J_meV": -9.4}, {"pair": "Mn3–Mn4", "distance_Å": 3.21, "neighbours": 1, "spins": "parallel", "J_meV": -2.9}, {"pair": "Mn2–Mn3", "distance_Å": 3.18, "neighbours": 1, "spins": "parallel", "J_meV": -5.0}, {"pair": "Mn2–Mn3", "distance_Å": 3.47, "neighbours": 1, "spins": "opposed", "J_meV": -11.5}, {"pair": "Mn1–Mn3", "distance_Å": 3.19, "neighbours": 1, "spins": "opposed", "J_meV": -2.9}, {"pair": "Mn1–Mn3", "distance_Å": 3.42, "neighbours": 1, "spins": "opposed", "J_meV": -13.9}, {"pair": "Mn1–Mn3", "distance_Å": 3.48, "neighbours": 1, "spins": "opposed", "J_meV": -12.0}, {"pair": "Mn2–Mn4", "distance_Å": 3.83, "neighbours": 1, "spins": "opposed", "J_meV": -9.3}, {"pair": "Mn1–Mn4", "distance_Å": 3.87, "neighbours": 1, "spins": "opposed", "J_meV": -7.7}, {"pair": "Mn1–Mn4", "distance_Å": 3.87, "neighbours": 1, "spins": "opposed", "J_meV": -4.9}, {"pair": "Mn1–Mn2", "distance_Å": 3.82, "neighbours": 1, "spins": "opposed", "J_meV": -8.6}]}, "measured": ["Measured on Mn4Nb2O9 (P-3c1): Curie-Weiss temperature -250 K (magnetic susceptibility)."], "ground_state": {"method": "r²SCAN+U", "program": "dft", "energy_above_hull_meV_per_atom": 19, "magnetic_order": "antiferromagnetic"}, "notes_on_the_results": {"notes": ["In this calculation it is an insulator. The moments on Nb1 (0.12 μB) and Nb2 (0.13 μB) count as induced, and not as spins. Induced moments are by Hirshfeld's partitioning.", "All of one atom's couplings add up to: Mn1 +61.0, Mn2 +37.2, Mn3 +14.1, Mn4 +11.7 meV. In such a sum each counts as positive where it favours this order. The model fades them out between 7 and 14 Å, and each sum is of the faded ones, though the chief couplings are given whole. Couplings that aren't listed change these sums markedly. In the model, parallel spins lie 51 meV per spin above this order, with the structure held.", "Cooled in UppASD, the model ends in a spiral or canted state, 0.45 meV per spin below this order. That gain is 2.8% of the cooled state's energy. In that state the Mn3–Mn4 pairs at 3.12 Å that are parallel in this order have a mean cosine of +0.33, and the Mn2–Mn3 pairs at 3.18 Å that are parallel in this order have a mean cosine of +0.42.", "In a classical Monte Carlo (UppASD) the cooled state orders at 71 K, against 141 K in mean field. Since that state isn't the collinear order that was calculated, neither of its temperatures is given as a value. Couplings from small turns may not hold so far from the calculated order, so they suggest only that turning some spins would lower it.", "The response is on a k-mesh of 81 points, with a smearing of 0.05 eV.", "For Cr, Mn, Fe and Ni, r²SCAN's couplings are usually too strong (judging by Alaei et al., arXiv:2504.15764). Classical spins order too low, which partly hides that in the temperature.", "The remaining notes are on the crystal's structure and ground state.", "The crystal lies 19 meV per atom above another structure of this formula, a measured one (COD 2002395) in space group P-3c1."]}, "run_times": {"this_property": ["r²SCAN single point (30 atoms, 50 k-points, spin-polarised, light settings): 28 s on 16 vCPUs (Intel Xeon).", "r²SCAN single point with exchange couplings (30 atoms, 81 k-points, spin-polarised): 25 min on 16 vCPUs (Intel Xeon).", "UppASD, classical Heisenberg Monte Carlo temperature scan with the model's ground state (8 spins and 1,006 couplings per cell, supercells of some thousands of spins): 4.5 min on 2 vCPUs (AMD EPYC).", "Together these used 7.0 vCPU-hours."]}}